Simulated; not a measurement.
{"formula": "CsMn2InBr6", "space_group": "C2/c", "property": "altermagnetism and spin splitting", "method": {"name": "r²SCAN+U+rVV10 (U = 1.7 eV on Mn)", "program": "dft", "known_error": "Its classing of a given order agreed with a second analysis for all 137 antiferromagnets in our tests, so it is as sure as the calculated order and structure."}, "notes": ["The remaining notes are on the crystal's structure and ground state.", "In our tests on five chlorides and bromides, the gap in r²SCAN with a U was up to 1.5 eV too narrow.", "r²SCAN+U+rVV10 can choose the wrong magnetic order, or give one to a crystal that really has none."], "caution": "Some of these results are doubtful; see the notes after them.", "values": {"is_altermagnet": false, "largest_spin_moment_within_a_sphere_μB": 4.39, "best_other_order_less_best_altermagnet_meV_per_magnetic_atom": -0.4}, "structure": {"cell": {"a": 14.986, "b": 12.715, "c": 7.627, "beta": 107.66}, "sites": [["Cs", "4e", 0, 0.2031, 0.25], ["Mn", "8f", 0.2199, 0.0841, 0.7539], ["In", "4e", 0, 0.6389, 0.25], ["Br", "8f", 0.1085, 0.4426, 0.158], ["Br", "8f", 0.1291, 0.0318, -0.0214], ["Br", "8f", 0.1901, 0.2722, 0.6827]], "relaxed_in": "r²SCAN+U+rVV10 (U = 1.7 eV on Mn)", "starting_structure": "a calculated one from the Alexandria database"}, "ground_state": {"method": "r²SCAN+U+rVV10", "program": "dft", "energy_above_hull_meV_per_atom": 90, "magnetic_order": "antiferromagnetic"}, "notes_on_the_results": {"notes": ["In the calculated order, spins are opposed in all of the Mn–Mn pairs at 4.37 Å and in all at 5.54 Å. The real crystal's pattern can be another.", "It isn't an altermagnet, since a translation takes one spin's atoms to the other's, which makes the two spins' bands the same at every k-point. Of the orders that were searched, the best altermagnet lies within 0.5 meV per Mn of it, which is too close to rank. That compares the best order of each sort on the structure and k-points of the search's rougher runs, and so leaves out what each gains by relaxing.", "The remaining notes are on the crystal's structure and ground state.", "The crystal's relaxation moved far from the starting structure."]}}